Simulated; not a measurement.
{"formula": "Cr3Al4", "space_group": "I4/mmm", "property": "relaxed structure and formation energy", "method": {"name": "r²SCAN", "program": "dft", "known_error": "On magnetic metals in our tests, it missed measured formation enthalpies by 0.08 eV per atom and volumes by 2% on average. Its competing phases and elements may have used any of our builds. Put on one zero, their energies agreed within 0.13 meV per atom in nine of ten, but about one magnetic run in fifty ended in another state."}, "notes": ["A learned potential took the relaxation's first steps, and DFT finished it. No distortion of lower symmetry was looked for, except any that an order of spins or orbitals brings, so the crystal may be unstable against one.", "The hull is built from a list of measured and predicted phases of these elements, in the same method. Most of those were relaxed by a learned potential and then loosely by DFT, which in a few left the potential's cell as it was.", "In our tests the cohesive energies of 22 transition metals missed by 0.4 eV per atom on average, and a compound carries its elements' errors in proportion.", "The states at the Fermi level are averaged over about 0.1 eV.", "A label such as Cr1 counts that element's sites, in the structure's order.", "The formation energy is relative to antiferromagnetic bcc Cr and fcc Al.", "Our list of phases has no other structure of this formula, so none was compared.", "r²SCAN puts the magnetic metals Cr, Fe and Co too low in energy beside many of their compounds, so one that has been made can seem unstable, most of all where that element is among its competing phases. In our tests, the formation energies of CoSb, Co₂P, Zr₂Co, HfCo₂, FeGe, FeSi and Cr₃Si lay about 0.1 to 0.2 eV per atom above measured ones, but those of Pt's alloys with Cr or Fe (CrPt₃, FePt, FePt₃ and Fe₃Pt) lay about as far below.", "r²SCAN can give a metal moments that are too large, or that the real one lacks, and can choose the wrong order."], "values": {"formation_energy_eV_per_atom": -0.107, "energy_above_hull_meV_per_atom": 115, "cohesive_energy_eV_per_atom": 3.65, "band_gap_eV": 0.0, "states_at_fermi_level_per_eV_per_atom": 0.34, "unenhanced_sommerfeld_coefficient_mJ_per_K2_per_mol_of_atoms": 0.8, "density_g_per_cm3": 4.53, "volume_Å3_per_atom": 13.82, "magnetic_order": "antiferromagnetic", "kind_of_order_is_decided_in_this_method": true, "net_moment_μB_per_formula_unit": 0.0, "dimensions_of_bonding": 3, "is_polar": false, "nearest_neighbours_Å": {"Cr–Cr": 2.52, "Cr–Al": 2.59}, "neighbours": {"Cr1": "10 Al (8 at 2.59 and 2 at 3.13 Å) and 4 Cr at 3.03 Å", "Cr2": "8 Cr (4 at 2.52 and 4 at 3.03 Å) and 5 Al (4 at 2.60 and 1 at 2.80 Å)", "Al1": "6 Cr (4 at 2.60, 1 at 2.80 and 1 at 3.13 Å) and 8 Al (4 at 2.72 and 4 at 3.03 Å)", "Al2": "4 Cr at 2.59 Å and 9 Al (4 at 2.72, 1 at 2.91 and 4 at 3.03 Å)"}, "lowest_mixture_of_other_formulas": [{"formula": "CrAl", "space_group": "Pm-3m", "share_of_atoms": 0.714, "formation_energy_eV_per_atom": -0.232, "structure_is_by_analogy": true}, {"formula": "CrAl3", "space_group": "I4/mmm", "share_of_atoms": 0.286, "formation_energy_eV_per_atom": -0.201, "structure_is_from": "the Materials Project"}], "energy_above_that_mixture_meV_per_atom": 115}, "structure": {"cell": {"a": 3.032, "c": 21.044}, "sites": [["Cr", "2a", 0, 0, 0], ["Cr", "4e", 0, 0, 0.2814], ["Al", "4e", 0, 0, 0.1485], ["Al", "4e", 0, 0, 0.4308]], "relaxed_in": "r²SCAN", "before_relaxation": {"source": "a calculated one from the Alexandria database", "space_group": "I4/mmm", "cell": {"a": 3.025, "c": 20.791}, "sites": [["Cr", "2a", 0, 0, 0], ["Cr", "4e", 0, 0, 0.2791], ["Al", "4e", 0, 0, 0.1508], ["Al", "4e", 0, 0, 0.4308]]}}, "notes_on_the_results": {"notes": ["The relaxed crystal is itself among the listed phases, one from Alexandria."]}, "run_times": {"relaxation_and_ground_state": ["The learned potential PET-OMat, first guess at the structure, which DFT may not use (7 atoms): 12 s on 4 vCPUs (AMD EPYC).", "r²SCAN single point, 24 runs: from 6 s (7 atoms, 324 k-points, light settings) to 27 s (7 atoms, 1,152 k-points, spin-polarised) on 4 vCPUs, summing to 4.1 min.", "r²SCAN single point, 7 runs (14 atoms, spin-polarised): from 6 s (196 k-points, light settings) to 11 s (512 k-points) on 16 vCPUs (AMD EPYC), summing to 55 s.", "r²SCAN relaxation, 5 runs (spin-polarised): from 8 s to 13 s (both of those: 7 atoms, 400 k-points, 6 steps) on 16 vCPUs (AMD EPYC), summing to 51 s.", "r²SCAN single point with band energies (14 atoms, 512 k-points, bands at 126 k-points, spin-polarised): 16 s on 16 vCPUs (AMD EPYC).", "Together these used 50 vCPU-minutes."]}}